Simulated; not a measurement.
{"material": "amorphous As₃₂Ge₃₂Se₃₆", "family": "selector and phase-change alloys", "design": {"base": "Se", "second": "Ge", "second_percent": 32, "third": "As", "third_percent": 32, "fourth": null, "fourth_percent": 0}, "nominal_atomic_percent": {"As": 32.0, "Ge": 32.0, "Se": 36.0}, "method": "One cell of this glass, which learned potentials quenched from the melt and DFT then relaxed. One cell's values scatter about the glass's. The melts were cooled under a load, which was chosen to bring six trial glasses near their measured densities. So fast a quench leaves more disorder than a real glass has, and the composition may really crystallise or unmix. VASP then calculated the cells in r²SCAN+rVV10 at one k-point, without spin. A cell counts as relaxed if no force is over 0.15 eV/Å. A learned potential proposes how the ions follow a strain or a field, and directions in which it slides are pinned. That can leave one cell's modulus a fifth too high. The moduli are Voigt's averages, an upper bound. Neighbours are counted within 0.4 Å of the sum of their covalent radii but not across four-membered rings, and their means are over the atoms. The mean bond length averages each kind of bond's median. The formation energy is from the elements' crystals and molecules, whose runs had their own cutoff and k-meshes, with no correction. The electrons' responses are plain r²SCAN's. The spectrum is of independent electrons on a finer mesh, with the empty bands raised by HSE06's shift. Tauc's line is fitted where α is 100,000 to 400,000 per cm. The index is at 1550 nm, from that spectrum alone. The index leaves out the defects' absorption, below the Tauc gap or under 0.25 eV in r²SCAN. A nearly gapless cell's index can be a fifth from the others'.", "check_against_measurements": {"summary": "Against measurements on chalcogenide films and glasses, this method's mean error, and its root-mean-square error in a change, were: density 3% low and 4% (32 cases, and 1 with no value); Young's modulus 14% low and 20% (32 cases); index 7% high and 11% (18 cases); dielectric constant κ 4% high and 24% (8 cases, and 2 with no value); Tauc gap 22% low and 29% (27 cases). Over amorphous materials of all sorts, they were 1% high and 2% for 50 bond lengths, and 1% high and 13% for 53 coordination numbers. Between like materials the Tauc gap did no better than predicting no change. There were too few cases to judge dielectric constant κ. No formation energy or thermal conductivity was compared.", "properties": {"density": {"bar": "met", "least_change_taken_as_resolved": "10%"}, "Young's modulus": {"bar": "missed, with an error in a change of 20%, against a bar of 13% and 44% for predicting no change", "least_change_taken_as_resolved": "22%"}, "refractive index": {"bar": "missed, with an error in a change of 11%, against a bar of 3.5% and 22% for predicting no change", "least_change_taken_as_resolved": "13%"}, "mean bond length": {"bar": "missed, with an error in a change of 2.7% among films, against a bar of 2% and 22% for predicting no change", "least_change_taken_as_resolved": "4%"}, "mean coordination number": {"bar": "missed, with an error in a change of 13% (15% among films), against a bar of 10% and 69% for predicting no change", "least_change_taken_as_resolved": "17%"}}, "failed": {"Tauc gap, between like materials": "an error in a change of 29%, against a bar of 9% and 24% for predicting no change"}}, "atoms_in_the_cell": {"As": 32, "Ge": 32, "Se": 36}, "density_g_per_cm3": 4.661, "youngs_modulus_gpa": 28.512, "mean_coordination": 2.94, "mean_bond_length_angstrom": 2.457, "formation_energy_ev_per_atom": -0.055, "static_dielectric_constant": 13.947, "refractive_index": 3.348, "tauc_gap_ev": 1.115, "bulk_modulus_gpa": 20.511, "shear_modulus_gpa": 11.24, "electronic_dielectric_constant": 10.102, "hse06_gap_between_levels_at_gamma_ev": 1.155, "failures": [], "structure_from_the_learned_potential": {"cubic_cell_side_angstrom": 13.846, "positions_angstrom": {"As": [[10.984, 5.975, 11.442], [13.617, 1.539, 2.787], [0.829, 4.576, 11.793], [12.477, 1.867, 7.783], [4.512, 11.695, 2.723], [3.586, 10.111, 5.548], [5.491, 2.823, 6.209], [3.024, 1.939, 4.207], [1.559, 4.947, 6.005], [1.148, 6.931, 9.059], [0.748, 1.722, 6.563], [5.484, 1.843, 3.922], [5.756, 8.112, 8.182], [9.742, 7.595, 10.035], [4.714, 5.576, 4.374], [6.919, 7.999, 6.009], [2.541, 7.001, 6.983], [2.311, 3.312, 7.668], [1.399, 12.112, 13.761], [4.271, 10.131, 7.868], [8.773, 4.288, 0.657], [6.29, 4.306, 0.634], [6.214, 13.031, 5.847], [12.363, 4.288, 8.379], [8.367, 12.985, 1.396], [5.858, 13.437, 1.423], [2.115, 1.205, 2.024], [0.937, 2.242, 12.613], [3.981, 12.515, 4.973], [4.521, 5.979, 8.112], [5.641, 9.347, 4.394], [10.507, 10.032, 2.056]], "Ge": [[7.927, 3.053, 9.769], [3.333, 6.644, 10.18], [12.812, 13.002, 3.123], [12.151, 9.617, 9.011], [6.391, 11.322, 7.585], [5.773, 1.947, 0.08], [4.388, 7.673, 3.113], [2.297, 12.582, 2.137], [8.401, 10.329, 10.128], [12.968, 5.307, 6.211], [3.554, 1.835, 12.622], [11.504, 6.771, 3.729], [3.374, 13.188, 12.755], [8.851, 5.914, 12.67], [2.239, 9.87, 10.843], [12.912, 2.339, 0.53], [2.664, 4.38, 3.859], [8.869, 12.975, 4.894], [11.326, 1.551, 5.444], [13.129, 12.657, 8.109], [9.959, 9.382, 13.544], [6.155, 4.066, 3.085], [9.365, 2.476, 12.904], [7.92, 3.245, 6.076], [13.684, 1.362, 10.499], [0.783, 4.479, 9.277], [2.116, 0.5, 9.821], [2.553, 7.531, 0.555], [10.605, 13.035, 10.747], [13.18, 6.009, 1.962], [7.819, 6.391, 8.901], [11.749, 7.99, 12.624]], "Se": [[13.07, 7.556, 5.528], [8.856, 0.767, 3.063], [7.125, 5.213, 11.04], [5.52, 0.815, 7.475], [9.083, 4.445, 7.807], [0.146, 10.38, 7.791], [2.49, 10.026, 13.315], [11.14, 7.693, 8.112], [9.309, 11.38, 12.33], [3.898, 2.056, 10.216], [11.043, 0.969, 13.694], [8.01, 8.028, 13.456], [8.304, 10.928, 2.667], [0.827, 11.685, 3.771], [10.177, 2.946, 10.725], [11.674, 11.959, 1.261], [7.445, 1.187, 12.338], [5.479, 12.162, 13.303], [11.643, 4.379, 4.539], [11.932, 4.507, 0.518], [7.078, 12.355, 9.576], [8.187, 9.89, 6.795], [13.021, 9.417, 11.22], [1.465, 4.713, 1.803], [2.124, 8.271, 2.938], [4.354, 8.511, 11.16], [13.376, 7.974, 0.523], [3.143, 5.145, 12.058], [9.108, 1.167, 6.598], [3.339, 12.335, 10.506], [1.775, 13.579, 7.533], [13.12, 12.829, 10.822], [5.041, 7.528, 0.9], [8.355, 4.383, 4.041], [11.644, 12.82, 5.214], [10.47, 11.37, 8.811]]}}, "structure_relaxed_by_dft": {"cubic_cell_side_angstrom": 13.916, "positions_angstrom": {"As": [[11.03, 5.956, 11.43], [13.748, 1.474, 2.756], [0.83, 4.564, 11.835], [12.52, 1.989, 7.656], [4.524, 11.574, 2.756], [3.63, 10.136, 5.656], [5.581, 2.809, 6.243], [3.072, 2.016, 4.245], [1.557, 5.029, 6.002], [1.032, 7.001, 9.131], [0.802, 1.777, 6.576], [5.519, 1.902, 3.926], [5.725, 8.189, 8.327], [9.766, 7.606, 10.06], [4.753, 5.657, 4.366], [6.881, 7.998, 6.155], [2.448, 7.099, 7.048], [2.333, 3.4, 7.687], [1.437, 12.624, 13.788], [4.346, 10.268, 7.961], [8.888, 4.343, 0.695], [6.428, 4.446, 0.71], [6.245, 13.077, 5.804], [12.409, 4.341, 8.378], [8.391, 12.859, 1.447], [5.908, 13.252, 1.527], [2.206, 1.232, 2.085], [1.002, 2.208, 12.692], [3.987, 12.508, 5.005], [4.41, 6.12, 8.23], [5.664, 9.367, 4.486], [10.773, 10.001, 1.999]], "Ge": [[7.85, 3.028, 9.937], [3.209, 6.825, 10.28], [12.968, 13.002, 3.095], [12.145, 9.606, 8.946], [6.492, 11.425, 7.614], [5.701, 2.052, 0.364], [4.412, 7.742, 3.102], [2.381, 12.666, 2.135], [8.413, 10.393, 10.234], [13.028, 5.426, 6.247], [3.692, 1.95, 12.572], [11.642, 6.672, 3.617], [3.552, 13.357, 12.806], [8.948, 5.914, 12.738], [2.105, 10.144, 10.854], [13.02, 2.249, 0.502], [2.716, 4.439, 3.833], [9.003, 12.98, 4.951], [11.383, 1.598, 5.295], [13.171, 12.703, 8.154], [10.117, 9.377, 13.555], [6.243, 4.143, 3.132], [9.379, 2.459, 13.04], [7.995, 3.168, 6.123], [13.728, 1.354, 10.599], [0.775, 4.517, 9.304], [2.094, 0.479, 9.86], [2.666, 7.958, 0.43], [10.687, 13.046, 10.812], [13.4, 5.904, 1.927], [7.82, 6.389, 8.987], [11.858, 7.947, 12.602]], "Se": [[13.019, 7.663, 5.433], [8.828, 0.653, 3.09], [7.131, 5.305, 11.177], [5.498, 0.762, 7.462], [9.047, 4.338, 7.954], [0.062, 10.414, 7.717], [1.653, 10.304, 13.351], [11.101, 7.663, 8.076], [9.386, 11.402, 12.424], [3.927, 2.018, 10.103], [11.103, 0.924, 13.783], [8.176, 8.0, 13.659], [8.57, 10.828, 2.743], [0.888, 11.653, 3.703], [10.137, 2.807, 10.82], [11.831, 11.994, 1.198], [7.369, 1.233, 12.661], [5.457, 12.051, 13.424], [11.683, 4.386, 4.654], [12.082, 4.422, 0.503], [7.257, 12.519, 9.586], [8.212, 9.882, 6.836], [13.073, 9.381, 11.129], [1.634, 4.661, 1.716], [2.132, 8.313, 2.879], [4.157, 8.712, 11.33], [13.318, 7.935, 0.59], [3.133, 5.213, 12.067], [9.216, 1.121, 6.614], [3.403, 12.419, 10.583], [1.713, 13.608, 7.572], [13.218, 12.821, 10.899], [5.097, 7.927, 0.877], [8.423, 4.396, 4.136], [11.805, 12.884, 5.185], [10.461, 11.358, 8.857]]}}, "run_times": ["melt and quench on a learned NEP in LAMMPS, and an anneal on PET-MAD-S 1.6, 6 runs (100 atoms): 907 to 1,303 s each on 4 vCPUs (AMD EPYC).", "r²SCAN+rVV10 relaxation in VASP, 6 runs (100 atoms): 483 to 2,891 s each on 16 vCPUs (AMD EPYC, Intel Xeon).", "r²SCAN response to a field in VASP, with no result: 60 s on 16 vCPUs (Intel Xeon).", "r²SCAN+rVV10 elastic constants in VASP, 6 runs (100 atoms): 678 to 1,412 s each on 16 vCPUs (AMD EPYC, Intel Xeon).", "HSE06 levels in VASP, 4 runs (100 atoms): 113 to 222 s each on 16 vCPUs (AMD EPYC, Intel Xeon).", "r²SCAN optical spectrum in VASP, 4 runs (100 atoms): 485 to 681 s each on 16 vCPUs (AMD EPYC, Intel Xeon).", "r²SCAN response to a field in VASP, 3 runs (100 atoms): 2,149 to 2,646 s each on 16 vCPUs (AMD EPYC, Intel Xeon).", "r²SCAN+rVV10 force constants in VASP, 3 runs (100 atoms): 454 to 637 s each on 16 vCPUs (AMD EPYC, Intel Xeon)."]}